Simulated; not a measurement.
{"material": "amorphous Sb₃₃Te₆₇", "family": "selector and phase-change alloys", "design": {"base": "Te", "second": "Sb", "second_percent": 33, "third": null, "third_percent": 0, "fourth": null, "fourth_percent": 0}, "nominal_atomic_percent": {"Sb": 33.0, "Te": 67.0}, "method": "A learned potential (a NEP) cooled 6 melts of about 100 atoms (starting temperature 1200 K) at 2.1 to 6.3 K/ps, under 0.3 GPa, and another, PET-MAD, annealed them. r²SCAN+rVV10 then relaxed each glass's atoms and volume at 0 K. The melts were cooled under a load, which was chosen to bring six trial glasses near their measured densities. So fast a quench leaves more disorder than a real glass has, and the composition may really crystallise or unmix. The cells were relaxed in r²SCAN+rVV10 at one k-point, without spin, first by VASP and then more tightly by our DFT code, which moved a cell's atoms by up to 1.19 Å. The density, the neighbours, the spectrum and HSE06's levels are our DFT code's, of the cells as it left them. The moduli, the formation energy and any dielectric constant are VASP's, of the cells as VASP had left them. A cell counts as relaxed if no force is over 0.15 eV/Å. A learned potential proposes how the ions follow a strain or a field, and directions in which it slides are pinned. That can leave one cell's modulus a fifth too high. The moduli are Voigt's averages, an upper bound. Neighbours are counted within 0.4 Å of the sum of their covalent radii but not across four-membered rings, and their means are over the atoms. The mean bond length averages each kind of bond's median. The formation energy is from the elements' crystals and molecules, whose runs had their own cutoff and k-meshes, with no correction. The electrons' responses are plain r²SCAN's. The spectrum is our DFT code's, of independent electrons on a 2×2×2 mesh, with the empty bands raised by HSE06's shift. Tauc's line is fitted where α is 100,000 to 400,000 per cm. The index is at 1550 nm, from that spectrum alone. The index leaves out the defects' absorption, below the Tauc gap or under 0.25 eV in r²SCAN. A nearly gapless cell's index can be a fifth from the others'. The gap between a cell's HSE06 levels is left out where its gap at Γ in r²SCAN+rVV10 is under 0.25 eV, as such a cell may have a lower state with spin.", "check_against_measurements": {"summary": "Against measurements on chalcogenide films and glasses, this method's mean error, and its root-mean-square error in a change, were: density 3% low and 4% (32 cases, and 1 with no value); Young's modulus 14% low and 20% (32 cases); index 7% high and 11% (18 cases); dielectric constant κ 4% high and 24% (8 cases, and 2 with no value); Tauc gap 22% low and 29% (27 cases). Over amorphous materials of all sorts, they were 1% high and 2% for 50 bond lengths, and 1% high and 13% for 53 coordination numbers. Between like materials the Tauc gap did no better than predicting no change. There were too few cases to judge dielectric constant κ. No formation energy or thermal conductivity was compared. The check didn't have our DFT code's relaxation, spectra and levels, so the errors with those are untested.", "properties": {"density": {"bar": "met", "least_change_taken_as_resolved": "10%"}, "Young's modulus": {"bar": "missed, with an error in a change of 20%, against a bar of 13% and 44% for predicting no change", "least_change_taken_as_resolved": "22%"}, "refractive index": {"bar": "missed, with an error in a change of 11%, against a bar of 3.5% and 22% for predicting no change", "least_change_taken_as_resolved": "13%"}, "mean bond length": {"bar": "missed, with an error in a change of 2.7% among films, against a bar of 2% and 22% for predicting no change", "least_change_taken_as_resolved": "4%"}, "mean coordination number": {"bar": "missed, with an error in a change of 13% (15% among films), against a bar of 10% and 69% for predicting no change", "least_change_taken_as_resolved": "17%"}}, "failed": {"Tauc gap, between like materials": "an error in a change of 29%, against a bar of 9% and 24% for predicting no change"}}, "density_g_per_cm3": {"mean": 5.863, "standard_error": 0.013, "cells": 6}, "youngs_modulus_gpa": null, "refractive_index": {"mean": 4.909, "standard_error": 0.065, "cells": 6}, "tauc_gap_ev": {"mean": 0.641, "standard_error": 0.01, "cells": 6}, "mean_coordination": {"mean": 2.573, "standard_error": 0.023, "cells": 6}, "mean_bond_length_angstrom": {"mean": 2.881, "standard_error": 0.005, "cells": 6}, "formation_energy_ev_per_atom": {"mean": 0.02, "standard_error": 0.003, "cells": 6}, "reuss_lower_bound_on_youngs_modulus_gpa": null, "neighbours": {"Sb": {"Sb": {"number": 0.04, "median_distance_angstrom": 2.953}, "Te": {"number": 3.278, "median_distance_angstrom": 2.891}}, "Te": {"Sb": {"number": 1.614, "median_distance_angstrom": 2.891}, "Te": {"number": 0.592, "median_distance_angstrom": 2.821}}}, "spectrum": {"note": "Near and below the gap it includes the defect states that so fast a quench leaves. There one cell's transition can dominate, and so coarse a mesh can exaggerate it.", "photon_energy_ev": [0.1, 0.6, 1.1, 1.6, 2.1, 2.6, 3.1, 3.6], "epsilon_2": [0.0, 8.327, 9.16, 17.777, 23.47, 23.329, 18.999, 14.849]}, "each_cells_hse06_gap_between_levels_at_gamma_ev": null, "hse06_shift_of_the_spectrum_ev": 0.243, "each_cells_refractive_index": [5.136, 4.816, 4.814, 5.026, 4.954, 4.709], "notes_on_the_results": {"why_null": "Values of each_cells_hse06_gap_between_levels_at_gamma_ev, youngs_modulus_gpa and reuss_lower_bound_on_youngs_modulus_gpa that aren't known to be sound are left out.", "remarks": ["6 of the 6 melts showed Bragg peaks at first, and ended amorphous only when cooled again, faster.", "Cell 1 gave no response to a field. As VASP had left it, its gap in r²SCAN is under 0.25 eV, which is too narrow for a finite field.", "Cell 2 gave no response to a field. As VASP had left it, its gap in r²SCAN is under 0.25 eV, which is too narrow for a finite field.", "Cell 3 gave no response to a field. As VASP had left it, its gap in r²SCAN is under 0.25 eV, which is too narrow for a finite field.", "Cell 4 gave no response to a field. As VASP had left it, its gap in r²SCAN is under 0.25 eV, which is too narrow for a finite field.", "HSE06's highest filled and lowest empty levels at Γ may be a defect's.", "HSE06's shift is how much further apart it puts the six levels on each side of the gap, on average, than r²SCAN does.", "Tauc's line is fitted to the cells' mean r²SCAN spectrum of independent electrons, raised by HSE06's shift, where α is 100,000 to 400,000 cm⁻¹.", "The cells that have a spectrum have a mean density of 5.863 g/cm³.", "These cells' mean spectrum absorbs at the index's wavelength (α is about 50,000 cm⁻¹), so that figure is the real part."]}, "run_times": ["melt and quench on a learned NEP in LAMMPS, and an anneal on PET-MAD-S 1.6, 6 runs (97 to 103 atoms): 1,154 to 1,511 s each on 4 vCPUs (AMD EPYC).", "r²SCAN+rVV10 relaxation in our DFT code, 6 runs (97 to 103 atoms): 66 to 290 s each on 8 vCPUs (AMD EPYC, Intel Xeon).", "r²SCAN optical spectrum and HSE06 levels in our DFT code, 6 runs (97 to 103 atoms): 135 to 434 s each on 16 vCPUs (AMD EPYC, Intel Xeon)."]}